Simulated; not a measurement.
{"step": "Hf(NH2)I* → Hf(NH2)* + I*", "face": "HfN(100)", "about": "Part of a network of reactions for the thermal atomic layer deposition of HfN on itself. The slab was cut from the crystal at rev-vdW-DF2's lattice (a = 4.529 Å), and is 6.9 Å thick, with its lowest 50% of atoms held and Hf and N outermost. In rev-vdW-DF2 it had the lowest surface energy of 6 endings with the film's own formula, of 6 low-index faces that aren't polar, each in its smallest cell. In rev-vdW-DF2's tests of this slab with Cl, CO and an adatom, a finer k-mesh than the energies' moved an energy of adsorption by up to 0.02 eV (1.1%), a wider cell (where the site was the same) by 0.01 eV (0.6%), and more held layers by 0.07 eV (3.0%), where the percentages are of those energies' mean size. Its low work function can bring the program's warning of density in the vacuum, but 7.5 Å more vacuum moved the energies of NH₃, NH₂ and Br by at most 0.001 eV (0.1% of their binding). Vibrations are taken on a rigid slab, so by the reduced mass the stretch of a bond to one of its N, other than H's, can be a quarter or more too low.", "method": "Plane-wave PAW DFT in our DFT code. rev-vdW-DF2 made the structures and vibrations, from starts that learned potentials proposed, and r²SCAN+rVV10, optB88-vdW and RPBE are single points on those structures. optB88-vdW is close kin to rev-vdW-DF2, so their agreement shows little, and RPBE has no dispersion, so it binds large fragments too weakly. A star marks what is adsorbed. Each fragment is alone in its cell on a clean face, where a film that grows is crowded and rough. Energies are electronic, with no zero-point energy unless they say so. The slab is Hf40N40, with its lowest 40 atoms held, in a cell of 1.03 nm² by 22.5 Å, with a dipole correction. Its k-mesh is 2×2 shifted for structures and 3×3 for energies, which are extrapolated from a Gaussian smearing of 0.2 eV. Each energy had a search for lower electronic states. rev-vdW-DF2's also tested for a magnet, and the other methods have spin only where it found one. Wavenumbers are with the slab held still, so by the reduced mass the stretch of a bond to one of its atoms is too low, by up to about half where that atom is much the lighter. Reactants and products are each at their lowest found, and apart, from runs that aren't among those timed here. Atoms count as bonded within 1.22 times the sum of their covalent radii plus 0.1 Å, and hollows of different stacking aren't told apart.", "search": "The learned potential PET-MAD began 18 scans and 40 guesses with the bonds half made, and refined the lowest, which it also tried at 24 other places. Another learned potential climbed from 32 copies of the lowest tops. DFT tried 2 of the lowest paths, and a lower one may exist. Moves between sites and conformers are taken to be faster than the step. One calculator jumped between all these structures, which is the likely cause of any warning on its trajectory's energy.", "known_errors": ["Against 15 barriers of small molecules on Ru, Rh, Ir and NiAl, derived from measurements (three are those of functionals that match molecular beams, one of them RPBE), the mean absolute error was 0.41 eV (46% of the mean size) in rev-vdW-DF2, 0.50 (55%) in r²SCAN+rVV10, 0.35 (39%) in optB88-vdW and 0.16 (18%) in RPBE. On average rev-vdW-DF2 put the 7 from the gas 0.56 eV (77%) too low, the 5 splittings on the surface 0.29 eV (31%) too low and the 3 recombinations 0.28 eV (22%) too high. In rev-vdW-DF2, 29 differences between them of over 0.2 eV (0.87 on average) were 58% off, and 86% had the right sign. So rev-vdW-DF2 missed our pass mark (0.2 eV and 25%, with differences under 50% off and 85% right in sign). RPBE met it. Trends between faces are barely tested. No measured case had a halogen, a precursor or a large ligand, or was on Mo or a silicide.", "In all 26 whole reactions that were checked against tabulated enthalpies (of metal halides, carbonyls and RuO₄), all four methods put the way from the gaseous precursor to the film too far uphill, by a mean 1.6 to 1.9 eV a molecule (47% to 57% of the mean size). Their spread doesn't show this error, and how it's shared among the steps is unknown.", "A random 162 steps were searched again on PET-MAD alone, about three times as hard and from another seed. In rev-vdW-DF2 its top was over 0.1 eV lower (about 14% of a typical barrier) in 24, and that much higher in 11. Only 10 of the lower ones were converged saddles that lead to the products, and those were at most 0.5 eV lower.", "As a test of the program alone, VASP made r²SCAN+rVV10 single points on the same structures for 1099 steps of smaller fragments without spin. Its barriers differed from our DFT code's by a mean 0.004 eV (0.6% of their mean size), and by at most 0.03."], "outcome": "In DFT a rough band between a minimum of the reactants and one of the products showed no saddle above both, so the top is the highest minimum on it.", "top_above_the_reactants_eV": {"rev-vdW-DF2": 0.75, "r²SCAN+rVV10": 0.78, "optB88-vdW": 0.71, "RPBE": 0.75, "range": "0.07 eV, 9% of their mean size (0.07 eV without RPBE)"}, "reaction_energy_eV": {"rev-vdW-DF2": 0.92, "r²SCAN+rVV10": 0.79, "optB88-vdW": 0.86, "RPBE": 0.76, "range": "0.16 eV, 19% of their mean size (0.13 eV without RPBE)", "signs": "agree"}, "rates": {"about": "By transition-state theory, at kT/h over the highest in free energy of the top and the two sides, with no tunnelling, diffusion or count of equivalent paths. Where two fragments meet, a constant is per site, and is to be multiplied by both coverages. The adsorbate's atoms vibrate harmonically on a rigid slab, with imaginary modes and those under 50 cm⁻¹ raised to that, which understates the entropy of what is loosely bound.", "°C": [200, 300, 400], "forward": {"rev-vdW-DF2_zero_point_change_to_the_top_eV": 0.0, "rev-vdW-DF2_prefactor_over_the_top_at_300_°C_per_s": "1.6e+13", "log10_rate_constant_per_s": {"rev-vdW-DF2": [3.6, 5.4, 6.6], "r²SCAN+rVV10": [4.9, 6.4, 7.5], "optB88-vdW": [4.2, 5.9, 7.1], "RPBE": [5.2, 6.6, 7.7], "range": [1.6, 1.2, 1.1], "range_without_RPBE": [1.3, 1.0, 0.9]}}, "backward": {"rev-vdW-DF2_zero_point_change_to_the_top_eV": 0.01, "rev-vdW-DF2_prefactor_over_the_top_at_300_°C_per_s": "8.8e+12", "log10_rate_constant_per_s": {"rev-vdW-DF2": [13.0, 13.1, 13.1], "r²SCAN+rVV10": [12.9, 12.9, 13.0], "optB88-vdW": [13.0, 13.1, 13.1], "RPBE": [12.8, 12.9, 13.0], "range": [0.2, 0.2, 0.1], "range_without_RPBE": [0.1, 0.2, 0.1]}}}, "in_rev-vdW-DF2": {"apart": {"Hf(NH2)I*": "Hf to 4 Hf and 1 N; I to 1 Hf; N to 1 Hf", "Hf(NH2)*": "Hf to 4 Hf and 1 N; N to 1 Hf", "I*": "I to 1 Hf"}, "along_the_path": {"before": {"eV_against_the_top_on_the_structures_mesh": -0.74, "parting_Hf1–I2_Å": 2.84, "bonded": "Hf to 4 Hf and 1 N; I to 1 Hf; N to 1 Hf"}, "top": {"eV_against_the_top_on_the_structures_mesh": 0.0, "parting_Hf1–I2_Å": 4.65, "bonded": "Hf to 4 Hf and 1 N; I to 1 Hf; N to 1 Hf"}, "after": {"eV_against_the_top_on_the_structures_mesh": 0.0, "parting_Hf1–I2_Å": 4.65, "bonded": "Hf to 4 Hf and 1 N; I to 1 Hf; N to 1 Hf"}}, "at_the_top": {"bonds_to_the_slab_Å": {"Hf1–N(s)": [2.1], "Hf1–Hf(s)": [3.08, 3.09, 3.11, 3.15], "I2–Hf(s)": [2.94], "N3–Hf(s)": [2.29]}, "own_bonds_Å": {"Hf1–N3": 2.12, "N3–H4": 1.03, "N3–H5": 1.03}, "bader_charge_e": -0.51, "bader_charges_e": {"Hf1": 0.81, "I2": -0.68, "N3": -1.36, "H4": 0.38, "H5": 0.34}, "work_function_eV": {"clean": 2.87, "with_it": 3.39}, "d_band_centre_of_the_bonded_atoms_when_clean_eV": 1.44, "largest_move_of_a_slab_atom_Å": 0.13, "wavenumbers_cm-1": "25 30 68 80 103 147 149 328 488 505 587 651 1454 3232 3337", "structure_Å": "Hf1 0.00 0.00 2.05; I2 -4.58 0.16 2.87; N3 1.90 -0.91 2.27; H4 2.70 -0.39 2.65; H5 1.89 -1.85 2.70; Hf(s) -2.08 1.05 -0.07; Hf(s) -1.04 -2.02 -0.04; Hf(s) 2.05 -1.00 -0.02; Hf(s) 1.00 2.08 -0.03; N(s) -0.01 0.03 -0.04; Hf(s) -5.06 0.03 -0.03"}}, "notes": ["Another path has a saddle in rev-vdW-DF2, at +0.19 eV from this top.", "In rev-vdW-DF2, optB88-vdW the top lies below the reactants or the products, so the barrier is only the rise to the higher of those."], "run_times": ["a search for a fragment's poses with the learned potential PET-MAD (85 atoms): 353 s on 16 vCPUs (AMD EPYC).", "a search for a step's saddles with the learned potential PET-MAD (85 atoms): 841 s on 16 vCPUs (Intel Xeon).", "rev-vdW-DF2 search for a saddle and its ends in our DFT code, with the learned potential PET-MAD choosing the steps (85 atoms): 2,000 s on 16 vCPUs (AMD EPYC).", "rev-vdW-DF2 relaxation of a slab in our DFT code (80 atoms): 41 s on 16 vCPUs (AMD EPYC).", "rev-vdW-DF2 single point on a slab in our DFT code, with a search for lower electronic states, 3 runs (80 to 85 atoms): 29 to 475 s each on 16 vCPUs (AMD EPYC, Intel Xeon).", "r²SCAN+rVV10 single point on a slab in our DFT code, with a search for lower electronic states, 2 runs (80 to 85 atoms): 205 to 399 s each on 16 vCPUs (AMD EPYC, Intel Xeon).", "optB88-vdW single point on a slab in our DFT code, with a search for lower electronic states, 2 runs (80 to 85 atoms): 164 to 201 s each on 16 vCPUs (Intel Xeon).", "RPBE single point on a slab in our DFT code, with a search for lower electronic states, 2 runs (80 to 85 atoms): 51 to 84 s each on 16 vCPUs (AMD EPYC, Intel Xeon).", "searches for saddles and their ends with a learned potential, and not DFT (85 atoms): 24 s on one shared H100.", "rev-vdW-DF2 force constants of an adsorbate by finite differences in our DFT code (85 atoms): 1,018 s on 16 vCPUs (Intel Xeon)."]}